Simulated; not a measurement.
{"formula": "CoNiSi", "space_group": "Pnma", "property": "magnetic ordering temperature, exchange couplings and magnons", "method": {"name": "r²SCAN linear response, with a classical Monte Carlo", "program": "The DFT code and UppASD 6.0.2"}, "notes": ["The spins are turned slightly, with all the electrons free to relax, and the energy is mapped on E = −Σ J e·e over pairs of unit vectors, so a positive J favours parallel spins.", "The Curie–Weiss temperature is much rougher than an ordering temperature, and can have the wrong sign where couplings compete.", "A coupling's neighbours are the number of such pairs that an atom of its first site has, on average.", "The remaining notes are on the crystal's structure and ground state.", "A crystal with this formula and space group has been made, but this one began from another, predicted structure, and needn't have the same arrangement of atoms.", "r²SCAN puts the magnetic metals Cr, Fe and Co too low in energy beside many of their compounds, so one that has been made can seem unstable, most of all where that element is among its competing phases.", "r²SCAN can give a metal moments that are too large, or that the real one lacks, and can choose the wrong order."], "caution": "Some of these results are doubtful; see the notes after them.", "structure": {"cell": {"a": 4.869, "b": 3.697, "c": 7}, "sites": [["Co", "4c", 0.1749, 0.25, 0.0649], ["Ni", "4c", 0.0384, 0.25, 0.7142], ["Si", "4c", 0.2097, 0.25, 0.3928]], "relaxed_in": "r²SCAN", "starting_structure": "a calculated one from the Alexandria database"}, "values": {"curie_temperature_K": 100, "mean_field_temperature_K": 126, "curie_weiss_temperature_K": 126, "model_keeps_the_order": true, "magnon_bandwidth_meV": 197, "mean_spins_with_what_they_induce_μB": {"Co": 0.67}, "chief_couplings": [{"pair": "Co–Co", "distance_Å": 2.67, "neighbours": 2, "J_meV": 7.32}, {"pair": "Co–Co", "distance_Å": 3.56, "neighbours": 2, "J_meV": -1.57}, {"pair": "Co–Co", "distance_Å": 3.7, "neighbours": 2, "J_meV": -3.87}, {"pair": "Co–Co", "distance_Å": 3.78, "neighbours": 2, "J_meV": -1.21}, {"pair": "Co–Co", "distance_Å": 4.03, "neighbours": 4, "J_meV": 0.39}, {"pair": "Co–Co", "distance_Å": 5.13, "neighbours": 4, "J_meV": 3.03}, {"pair": "Co–Co", "distance_Å": 8.83, "neighbours": 2, "J_meV": 1.73}]}, "ground_state": {"method": "r²SCAN", "program": "dft", "energy_above_hull_meV_per_atom": 16, "magnetic_order": "ferromagnetic"}, "notes_on_the_results": {"notes": ["In this calculation it is a metal. The moment on Ni (0.15 μB) counts as induced, and not as a spin. Induced moments are by Hirshfeld's partitioning.", "All of one atom's couplings add up to: Co +32.5 meV. The model fades them out between 12 and 24 Å, and each sum is of the faded ones, though the chief couplings are given whole. Couplings that aren't listed change these sums markedly.", "In the model this order is stable against every small turn, so no spiral, canting or other order lies lower.", "Moments this small change their size as they turn, which the model leaves out, so the temperatures may be wrong by a factor of two or more. Couplings that oppose this order cancel 43% of those that favour it. The Monte Carlo's figure is sensitive to errors in that share.", "The magnons are from linear spin-wave theory without anisotropy, and the stiffness D of ħω = Dq² is 780 meV Å², the geometric mean of three principal values that run from 450 to 1100. That is an exchange stiffness A of 6.6 pJ/m. But the long waves depend too much on distant couplings for that to be given as a value. The higher magnons would be broadened by the electrons' spin flips. The model holds these small moments at a fixed size, so its magnons may be far off.", "The response is on a k-mesh of 896 points, with a smearing of 0.1 eV.", "A metal's distant couplings converge slowly. In our test on 142 metals of up to 16 atoms, by the force theorem, a k-mesh 1.5 times as fine, with the couplings faded out by 36 Å, changed the mean-field temperature by a median 1%. It changed those stiffnesses and magnon speeds that we would give as values by a median 3%, and one in ten by over 14%, and it reversed the order's stability against small turns in 9 of the metals.", "The remaining notes are on the crystal's structure and ground state.", "Another structure of this formula, one from the Materials Project in space group Pnma too but with its atoms arranged differently, lies 10 meV per atom below the crystal."]}, "run_times": {"this_property": ["r²SCAN single point (12 atoms, 120 k-points, spin-polarised, light settings): 6 s on 4 vCPUs (AMD EPYC).", "r²SCAN single point with exchange couplings (12 atoms, 896 k-points, spin-polarised): 11 min on 16 vCPUs (Intel Xeon).", "UppASD, classical Heisenberg Monte Carlo temperature scan with the model's ground state and spin waves (4 spins and 3,656 couplings per cell, supercells of some thousands of spins): 6.8 min on 4 vCPUs (AMD EPYC).", "Together these used 3.5 vCPU-hours."]}}